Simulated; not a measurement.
{"reaction": "[Cu(H₂O)₄]⁺ + C₃H₆NO₃⁻ ⇌ [Cu(C₃H₆NO₃)(H₂O)₂] + 2 H₂O", "what": "Binding of C₃H₆NO₃⁻, to give Cu(I) with 1 × L-serinate, at a net charge of 0", "ligand": {"name": "L-serinate", "as_a_neutral_molecule": "C₃H₇NO₃", "SMILES_without_its_movable_protons,_and_with_its_donors_numbered": "[NH2:1][C@@H](C[O-:4])C([O-:2])=[O:3]"}, "about": "An equilibrium in water at 25 °C and infinite dilution, of the sort that decides what wet etches, cleans and polishes dissolve and keep in solution. A complex here has one central atom, and is given in its lowest form found, with whatever number of bound waters that has. Ions and ligands are crossed to fill series, so many of these species would really precipitate, polymerise or react further, or form too slowly to be seen, and none of that is considered.", "series": ["Binding of C₃H₆NO₃⁻, to give M(I) with 1 × L-serinate, at a net charge of 0", "Binding of L, with a charge of −1, to give Cu(I) with 1 × L, at a net charge of 0", "Binding of C₃H₆NO₃⁻, to give Cu(I) with n × L-serinate, at a net charge of +1 − n"], "method": {"solvent": "There are two models of the water, both inside a continuum. The fuller one gives each solute 12 explicit outer waters, beyond any that are bound to its centre. The other has no outer waters. The continuum has no hydrogen bonds, and hydrates small or highly charged ions too weakly, so without outer waters a reaction that neutralises charge is often too favourable by many powers of ten.", "structures": "The learned potential OrbMol-v2, with a cheap continuum and corrections from DFT, searched the number of bound waters, the donors, the protons' places, the shape and the conformation. The lowest forms were then relaxed in B3LYP-D4 by PySCF, in C-PCM water with SMD's radii, with def2-SVP on H to F, def2-TZVP on heavier atoms (less the main groups' f functions), and diffuse functions on N, chalcogens and halogens. They were ranked by their free energy in ωB97M-V, the main method, less 8 kJ/mol for each bound water, which is our estimate of its gain from outer waters. The lowest was given outer waters, as were any close second and any likely form with one or two more bound waters, which may last only among outer ones. The lowest of those was then taken, by that method and the potential's vibrations, or by DFT's own where those were in doubt. It's used in every method. The model with no outer waters uses the form from which that cluster was begun, which needn't be its own lowest. Except under its clusters, a species is described below as it is with no outer waters.", "outer_waters": "The learned potential searched about 250 arrangements of the outer waters on that form, and B3LYP-D4 relaxed the whole of the likeliest cluster in which the solute keeps its protons and ligands. Its vibrations are from one-sided differences of DFT's forces, less the potential's estimate of their anharmonic error. A solute X has the chemical potential of X(H₂O)₁₂, less that of (H₂O)₁₂ at a twelfth of the liquid's concentration. One minimum so stands for the liquid's many arrangements. Bound waters may come off as it relaxes, which leaves more than 12 outer ones, and those further ones are subtracted at water's own chemical potential. The solute's conformation isn't searched again among the waters, so it may keep an inner hydrogen bond that they would really open. A free ligand, or an ion with only water's ligands, usually has the mean of two or three independent searches. Any CCSD(T) value with outer waters is ωB97M-V's, plus what CCSD(T) changes in the reaction without them, in which each proton is for this counted as H₃O⁺ less H₂O. There is none if a species has another form among the waters.", "free_energies": "All methods share the terms for nuclear motion: a rigid rotor with B3LYP-D4's unscaled harmonic vibrations, from differences of its forces, with Grimme's free-rotor entropy for modes under about 100 cm⁻¹. Small imaginary wavenumbers, which waters' nearly free turns often give, count as real. The terms include the spin's multiplicity and the symmetry number, which for a complex and its clusters is that of its donors on the nearest ideal polyhedron, halved if it's chiral and its ligand isn't. A linear complex has the whole molecule's, if that is larger. Other forms, conformers and orbital degeneracy aren't counted. Solutes are at 1 mol/L, and water is the pure liquid.", "energies": "Final energies are single points by PySCF, in the def2-TZVPD basis with density fitting, in SMD's continuum of water at 25 °C, with SMD18's radii for Br and I and at least 2 Å for each metal. Elements past Kr have def2's scalar-relativistic core potentials, and there is no other relativity, no spin–orbit coupling and no counterpoise correction. The second continuum is C-PCM, with 1.2 times the van der Waals radii (1.32 Å for H, and at least 2.4 Å for metals) and no surface tensions. The values in a vacuum are on the same structures. There most ions with two or more negative charges don't bind their last electrons, which only the basis holds in. CCSD(T) is a composite estimate of its basis limit in a vacuum, with ωB97M-V's solvation energy added: Hartree–Fock in quadruple zeta, MP2's correlation extrapolated from triple and quadruple zeta (both by PySCF), and Psi4's DLPNO-CCSD(T) less its local MP2 in triple zeta, with its normal cut-offs, but for a tight one on pairs and looser ones on triples. The bases are jun-cc-pV(n+d)Z for H, B to F and Al to Cl, cc-pwCVnZ for the d block, and aug-cc-pwCVnZ less its highest diffuse shell for the heavier p block, with core potentials from Cu on. The d block's outer cores and the heavier p block's d shells are correlated, and other cores are frozen. On 14 small reactions of ours, the local approximation was 0.014 eV (0.6% of their mean size) from canonical CCSD(T) on average, and at most 0.04 eV (3%), and bound every complex a little too weakly.", "water": "With outer waters, a water molecule's chemical potential is the step from (H₂O)₁₂ to (H₂O)₁₃, by the means of about 16 searches of each. Without them, it's that of one molecule in the continuum, at 55.34 mol/L.", "properties": "Charges, spins and Wiberg's bond orders are of ωB97M-V's orbitals in SMD, in intrinsic atomic orbitals that are built on the free atoms' Hartree–Fock orbitals. The frontier levels are that calculation's too, where the lowest empty one is often a diffuse state, and the dipole is about the centre of mass.", "tests": "Of 464 species that were searched again with twice the starts, 13 came out over 14 kJ/mol lower with outer waters, which is 2.5 powers of ten in a constant, and 13 as much higher. The largest fall was 25 kJ/mol. Of 925 searches of outer waters on ions that had several, 1 ended over 25 kJ/mol above their middle one, or the lower of two. Such a stray is left out, but wouldn't be noticed in a complex with a ligand, which nearly always has only one. In 189 reactions with no outer waters, ωB97M-V/def2-QZVPPD was 2.9 kJ/mol from the main method on average (4.2% of their free energies' mean size). In 189 reactions with no outer waters, ωB97M-V by Psi4 was 0.9 kJ/mol from the main method on average (1.3% of their free energies' mean size).", "runs": "The runs below include those on rival forms, whose warnings needn't apply to the forms that are used."}, "doubts": ["Some of these results are doubtful; see the notes after them."], "results": [{"model": "with 12 outer waters", "equation": "[Cu(H₂O)₄]⁺ + C₃H₆NO₃⁻ ⇌ [Cu(C₃H₆NO₃)(H₂O)₂] + 2 H₂O", "known_error": "Against 553 binding constants that were measured, or follow from measured constants, ωB97M-V's values with 12 outer waters were 2.5 powers of ten off on average (50% of their mean size), with a mean error of +1.8. The other methods' average misses were: PBE0-D3(BJ) 3.3, r²SCAN-D4 2.9, CCSD(T) 2.5 (on 131). Between like-charged cases that differ only in the ion or the ligand, the 2741 changes were off by 67% of their measured mean size, and 92% of the 1754 of a power of ten or more had the right sign. Within one oxidation state, the 2708 changes were off by 67% of their measured mean size, and 92% of the 1736 of a power of ten or more had the right sign. The check of ωB97M-V, whose marks were 2 powers of ten, 50% and 85%, was missed. For the 172 with a ligand that we class, like this one, as binding by two donors, the mean error was +2.3, with a standard deviation of 1.8. For the 47 with this case's charges, the mean error was +0.0, with a standard deviation of 2.1. For the 5 with this ion, the mean error was −1.1, with a standard deviation of 1.3. For the 3 with this ligand, the mean error was +3.3.", "scatter": "Independent searches of one solute's outer waters scatter by about 6 kJ/mol, which here is a standard deviation of about 1.4 in the value.", "log₁₀ K of binding": {"ωB97M-V": 5.9, "PBE0-D3(BJ)": 6.6, "r²SCAN-D4": 6.9}, "agreement": "The 3 methods agree in sign, and span 1.0, or 17% of ωB97M-V's value. They share the structures and the model of the water, whose errors aren't in that spread."}, {"model": "with no outer waters", "equation": "[Cu(H₂O)₄]⁺ + C₃H₆NO₃⁻ ⇌ [Cu(C₃H₆NO₃)(H₂O)₂] + 2 H₂O", "known_error": "Against 553 binding constants that were measured, or follow from measured constants, ωB97M-V's values with no outer waters were 9.3 powers of ten off on average (185% of their mean size), with a mean error of +9.3. The other methods' average misses were: PBE0-D3(BJ) 10.0, r²SCAN-D4 10.1, LC-ωPBE-D3(BJ) 10.4, CCSD(T) 9.1 (on 188). Between like-charged cases that differ only in the ion or the ligand, the 2741 changes were off by 121% of their measured mean size, and 93% of the 1754 of a power of ten or more had the right sign. Within one oxidation state, the 2708 changes were off by 120% of their measured mean size, and 93% of the 1736 of a power of ten or more had the right sign. The check of ωB97M-V, whose marks were 2 powers of ten, 50% and 85%, was missed. For the 172 with a ligand that we class, like this one, as binding by two donors, the mean error was +9.8, with a standard deviation of 4.6. For the 47 with this case's charges, the mean error was +7.4, with a standard deviation of 4.2. For the 5 with this ion, the mean error was +1.9, with a standard deviation of 2.8. For the 3 with this ligand, the mean error was +8.5.", "log₁₀ K of binding": {"ωB97M-V": 9.2, "PBE0-D3(BJ)": 10.3, "r²SCAN-D4": 11.6, "LC-ωPBE-D3(BJ)": 10.9, "CCSD(T)": 11.1}, "agreement": "The 5 methods agree in sign, and span 2.4, or 26% of ωB97M-V's value. They share the structures and the model of the water, whose errors aren't in that spread.", "in_another_continuum": {"ωB97M-V in C-PCM": 10.4}}], "free_energy's_parts_kJ_per_mol": {"ωB97M-V energy in a vacuum": -417.9, "ωB97M-V SMD solvation": 355.7, "B3LYP-D4 nuclear motion, with spin and symmetry": 9.5, "total with no outer waters": -52.7, "ωB97M-V change to the model with outer waters": 18.8, "total with 12 outer waters": -33.9}, "species": [{"species": "[Cu(H₂O)₄]⁺", "spin": "singlet", "coordination_number": 4, "shape": "tetrahedral", "bonds_to_the_centre": [{"donor": "H₂O", "B3LYP-D4_lengths_Å": [2.13, 2.135, 2.158, 2.171], "ωB97M-V_bond_orders": [0.12, 0.11, 0.1, 0.1]}], "ωB97M-V_charges_e": {"Cu": 0.76, "H₂O, on average": 0.06}, "most_positive_proton": {"on": "O", "ωB97M-V_charge_e": 0.43, "B3LYP-D4_bond_length_Å": 0.97}, "ωB97M-V_levels_eV": {"highest filled": -8.526, "lowest empty": 0.333}, "ωB97M-V_dipole_D": 4.19, "ωB97M-V_SMD_solvation_energy_kJ_per_mol": -285.2, "CCSD_T1_diagnostic": 0.0129, "B3LYP-D4_zero_point_energy_kJ_per_mol": 247.7, "B3LYP-D4_symmetric_stretch_of_the_bonds_to_the_centre_cm⁻¹": 277, "symmetry_number": 12, "searched": {"relaxations by the learned potential": 264, "constitutions ranked by DFT": 9, "forms that DFT began to relax": 6}, "other_forms": [{"form": "[Cu(H₂O)₃]⁺", "spin": "singlet", "shape": "T-shaped", "donors": {"H₂O": 3}, "free_energy_above_it_with_no_outer_waters_kJ_per_mol": {"ωB97M-V": -3.2, "PBE0-D3(BJ)": -3.8, "r²SCAN-D4": -4.4, "LC-ωPBE-D3(BJ)": -6.5}}, {"form": "[Cu(H₂O)₂]⁺", "spin": "singlet", "shape": "linear", "donors": {"H₂O": 2}, "free_energy_above_it_with_no_outer_waters_kJ_per_mol": {"ωB97M-V": -0.9, "PBE0-D3(BJ)": -2.3, "r²SCAN-D4": 0.8, "LC-ωPBE-D3(BJ)": -6.2}}], "forms_compared_with_outer_waters": {"about": "Each is from its own search, and as DFT left it. Their free energies are by ωB97M-V and the learned potential's vibrations, and are unsure by about 10 kJ/mol. ", "forms": [{"form": "[Cu(H₂O)₄]⁺", "spin": "singlet", "shape": "tetrahedral", "donors": {"H₂O": 4}, "free_energy_kJ_per_mol": 0}, {"form": "[Cu(H₂O)₃]⁺", "spin": "singlet", "shape": "trigonal planar", "donors": {"H₂O": 3}, "free_energy_kJ_per_mol": 6}]}, "its_clusters_with_outer_waters": [{"hydrogen_bonds_given_to_the_outer_waters": 8, "hydrogen_bonds_taken_from_them": 4, "ωB97M-V_charge_on_them_e": 0.31, "B3LYP-D4_bonds_to_the_centre_Å": {"H₂O": [2.062, 2.175, 2.176, 2.201]}, "ωB97M-V_chemical_potential_less_that_with_no_outer_waters_kJ_per_mol": -1.8}, {"hydrogen_bonds_given_to_the_outer_waters": 8, "hydrogen_bonds_taken_from_them": 4, "ωB97M-V_charge_on_them_e": 0.32, "B3LYP-D4_bonds_to_the_centre_Å": {"H₂O": [2.064, 2.183, 2.183, 2.208]}, "ωB97M-V_chemical_potential_less_that_with_no_outer_waters_kJ_per_mol": -3.8}]}, {"species": "C₃H₆NO₃⁻", "spin": "singlet", "the_ligands'_movable_protons_are_on": {"alcohol O": 1}, "most_positive_proton": {"on": "O", "ωB97M-V_charge_e": 0.382, "B3LYP-D4_bond_length_Å": 0.977}, "ωB97M-V_most_negative_donor's_charge_e": -0.78, "ωB97M-V_levels_eV": {"highest filled": -9.376, "lowest empty": 1.134}, "ωB97M-V_dipole_D": 9.94, "ωB97M-V_SMD_solvation_energy_kJ_per_mol": -302.2, "CCSD_T1_diagnostic": 0.0147, "B3LYP-D4_zero_point_energy_kJ_per_mol": 261.7, "symmetry_number": 1, "searched": {"relaxations by the learned potential": 352, "constitutions ranked by DFT": 6, "forms that DFT began to relax": 11}, "its_clusters_with_outer_waters": [{"hydrogen_bonds_given_to_the_outer_waters": 1, "hydrogen_bonds_taken_from_them": 7, "ωB97M-V_charge_on_them_e": -0.46, "ωB97M-V_chemical_potential_less_that_with_no_outer_waters_kJ_per_mol": -17.2}, {"hydrogen_bonds_given_to_the_outer_waters": 2, "hydrogen_bonds_taken_from_them": 6, "ωB97M-V_charge_on_them_e": -0.38, "ωB97M-V_chemical_potential_less_that_with_no_outer_waters_kJ_per_mol": -5.8}, {"hydrogen_bonds_given_to_the_outer_waters": 2, "hydrogen_bonds_taken_from_them": 7, "ωB97M-V_charge_on_them_e": -0.45, "ωB97M-V_chemical_potential_less_that_with_no_outer_waters_kJ_per_mol": -11.1}]}, {"species": "[Cu(C₃H₆NO₃)(H₂O)₂]", "spin": "singlet", "coordination_number": 4, "shape": "distorted seesaw", "opposite_each_other": ["H₂O and amine N of C₃H₆NO₃"], "bonds_to_the_centre": [{"donor": "amine N of C₃H₆NO₃", "B3LYP-D4_lengths_Å": [1.982], "ωB97M-V_bond_orders": [0.24]}, {"donor": "alcohol OH of C₃H₆NO₃", "B3LYP-D4_lengths_Å": [2.521], "ωB97M-V_bond_orders": [0.04]}, {"donor": "H₂O", "B3LYP-D4_lengths_Å": [2.001, 2.344], "ωB97M-V_bond_orders": [0.17, 0.06]}], "ωB97M-V_charges_e": {"Cu": 0.71, "C₃H₆NO₃": -0.76, "H₂O, on average": 0.03}, "the_ligands'_movable_protons_are_on": {"alcohol O, bound to the centre": 1}, "most_positive_proton": {"on": "O", "ωB97M-V_charge_e": 0.438, "B3LYP-D4_bond_length_Å": 0.971}, "ωB97M-V_levels_eV": {"highest filled": -8.338, "lowest empty": 0.623}, "ωB97M-V_dipole_D": 16.38, "ωB97M-V_SMD_solvation_energy_kJ_per_mol": -170.1, "CCSD_T1_diagnostic": 0.0165, "B3LYP-D4_zero_point_energy_kJ_per_mol": 397.7, "symmetry_number": 1, "searched": {"relaxations by the learned potential": 220, "constitutions ranked by DFT": 32, "forms that DFT began to relax": 9}, "other_forms": [{"form": "[Cu(C₃H₆NO₃)(H₂O)]", "spin": "singlet", "shape": "T-shaped", "donors": {"amine N of C₃H₆NO₃": 1, "carboxyl O of C₃H₆NO₃": 1, "H₂O": 1}, "the_ligands'_movable_protons_are_on": {"alcohol O": 1}, "free_energy_above_it_with_no_outer_waters_kJ_per_mol": {"ωB97M-V": -10.1, "PBE0-D3(BJ)": -9.8, "r²SCAN-D4": -5.8, "LC-ωPBE-D3(BJ)": -13.6}}, {"form": "[Cu(C₃H₆NO₃)(H₂O)₃]", "spin": "singlet", "shape": "tetrahedral", "donors": {"amine N of C₃H₆NO₃": 1, "H₂O": 3}, "the_ligands'_movable_protons_are_on": {"alcohol O": 1}, "free_energy_above_it_with_no_outer_waters_kJ_per_mol": {"ωB97M-V": 15.7, "PBE0-D3(BJ)": 14.5, "r²SCAN-D4": 13.5, "LC-ωPBE-D3(BJ)": 19.0}}], "B3LYP-D4_harmonic_wavenumbers_cm⁻¹": "117i 36 49 67 82 91 103 134 155 213 221 274 308 316 349 392 419 438 451 506 550 571 619 638 762 820 864 914 971 1040 1093 1108 1188 1207 1337 1343 1368 1380 1439 1453 1563 1577 1583 1615 3045 3068 3129 3339 3479 3542 3752 3774 3814 3821", "B3LYP-D4_atoms_Å": "Cu 0.000 0.000 0.000; N 0.468 1.702 -0.901; C 0.203 2.904 -0.078; C -1.174 2.790 0.583; O -1.290 1.637 1.418; C 1.328 3.170 0.951; O 1.187 4.189 1.669; O 2.312 2.375 0.992; H 1.459 1.682 -1.155; H -0.048 1.785 -1.780; H 0.175 3.802 -0.720; H -1.388 3.708 1.149; H -1.938 2.679 -0.201; O 1.742 -0.209 1.555; O -0.813 -1.783 0.404; H -1.256 -2.226 -0.337; H 2.436 -0.791 1.209; H -0.185 -2.436 0.755; H 2.055 0.711 1.363; H -0.819 1.791 2.252", "forms_compared_with_outer_waters": {"about": "Each is from its own search, and as DFT left it. Their free energies are by ωB97M-V and the learned potential's vibrations, and are unsure by about 10 kJ/mol. ", "forms": [{"form": "[Cu(C₃H₆NO₃)(H₂O)₂]", "spin": "singlet", "shape": "T-shaped", "donors": {"amine N of C₃H₆NO₃": 1, "H₂O": 2}, "the_ligands'_movable_protons_are_on": {"alcohol O": 1}, "free_energy_kJ_per_mol": 0}, {"form": "[Cu(C₃H₆NO₃)(H₂O)]", "spin": "singlet", "shape": "T-shaped", "donors": {"amine N of C₃H₆NO₃": 1, "carboxyl O of C₃H₆NO₃": 1, "H₂O": 1}, "the_ligands'_movable_protons_are_on": {"alcohol O": 1}, "free_energy_kJ_per_mol": 10}, {"form": "[Cu(C₃H₆NO₃)(H₂O)₂]", "spin": "singlet", "shape": "trigonal planar", "donors": {"amine N of C₃H₆NO₃": 1, "H₂O": 2}, "the_ligands'_movable_protons_are_on": {"alcohol O": 1}, "free_energy_kJ_per_mol": 16}]}, "its_clusters_with_outer_waters": [{"its_form_in_this_cluster": {"form": "[Cu(C₃H₆NO₃)(H₂O)₂]", "spin": "singlet", "shape": "T-shaped", "donors": {"amine N of C₃H₆NO₃": 1, "H₂O": 2}, "the_ligands'_movable_protons_are_on": {"alcohol O": 1}}, "hydrogen_bonds_given_to_the_outer_waters": 3, "hydrogen_bonds_taken_from_them": 7, "ωB97M-V_charge_on_them_e": -0.19, "B3LYP-D4_bonds_to_the_centre_Å": {"amine N of C₃H₆NO₃": [1.981], "H₂O": [2.002, 2.27]}, "ωB97M-V_chemical_potential_less_that_with_no_outer_waters_kJ_per_mol": -13.4}], "the_first_cluster's_B3LYP-D4_atoms_Å": "Cu 0.000 0.000 0.000; N 0.028 1.577 -1.198; C -0.105 2.893 -0.533; C -1.197 2.831 0.550; O -0.895 1.896 1.574; C 1.220 3.399 0.055; O 1.238 4.601 0.428; O 2.202 2.607 0.154; H 0.886 1.560 -1.757; H -0.737 1.486 -1.871; H -0.425 3.655 -1.262; H -1.346 3.838 0.969; H -2.137 2.513 0.075; O 1.918 0.099 1.209; O -0.636 -1.749 0.736; H -1.129 -2.330 0.091; H 2.641 -0.451 0.820; H 0.070 -2.294 1.117; H 2.091 1.014 0.888; H -0.295 2.298 2.260; O 0.629 2.825 3.571; H 1.153 2.008 3.753; H 1.291 3.529 3.377; O -0.448 -0.737 4.873; H -0.450 -1.694 5.024; H -1.072 -0.595 4.116; O -2.094 -0.299 2.712; H -1.783 0.555 2.330; H -1.731 -0.958 2.086; O 4.309 3.026 1.817; H 3.589 2.905 1.146; H 5.094 3.295 1.318; O 4.610 0.969 3.647; H 4.505 1.705 2.998; H 3.693 0.714 3.881; O -2.029 -3.175 -1.028; H -1.498 -3.467 -1.787; H -2.415 -3.990 -0.670; O 5.789 -0.952 2.131; H 5.908 -1.743 2.679; H 5.355 -0.284 2.728; O 2.441 4.845 2.887; H 3.250 4.320 2.711; H 2.032 4.897 1.991; O 4.024 -1.234 0.102; H 4.707 -1.208 0.824; H 3.936 -2.164 -0.156; O 1.874 0.378 3.897; H 1.101 -0.098 4.287; H 1.851 0.182 2.927; O 3.665 0.968 -1.660; H 3.832 0.184 -1.098; H 3.122 1.554 -1.097; O -0.740 6.449 0.005; H -0.254 7.244 -0.258; H -0.043 5.762 0.141"}], "notes_on_the_results": {"doubts": ["[Cu(C₃H₆NO₃)(H₂O)₂]: It has an imaginary wavenumber of 117i cm⁻¹, which was counted as real, so it may not be a minimum."]}, "run_times": ["a search by a learned potential (OrbMol-v2, with a cheap continuum), with single points by B3LYP-D4 in C-PCM water in PySCF, 3 runs (3 to 16 atoms): 18 to 171 s each on 8 vCPUs (AMD EPYC).", "relaxation of the likeliest forms by B3LYP-D4 in C-PCM water, in PySCF, 4 runs (3 to 13 atoms): 17 to 305 s each on 4 vCPUs (AMD EPYC).", "a search by a learned potential (OrbMol-v2, with a cheap continuum), with single points and forces by B3LYP-D4 in C-PCM water in PySCF, 2 runs (13 atoms): 83 to 180 s each on 8 vCPUs (AMD EPYC).", "vibrations by B3LYP-D4 in C-PCM water, in PySCF, 5 runs (3 to 13 atoms): 5 to 291 s each on 4 vCPUs (AMD EPYC).", "def2-TZVPD single points in PySCF, in four functionals in SMD water, and in ωB97M-V also in C-PCM and a vacuum, 12 runs (3 to 23 atoms): 11 to 990 s each on 4 vCPUs (AMD EPYC).", "a search of outer waters by a learned potential (OrbMol-v2, with a cheap continuum), 10 runs (46 to 59 atoms): 512 to 1,051 s each on 32 vCPUs (AMD EPYC, Intel Xeon).", "relaxation with outer waters by B3LYP-D4 in C-PCM water, in PySCF, 10 runs (46 to 59 atoms): 387 to 1,615 s each on 16 vCPUs (AMD EPYC, Intel Xeon).", "def2-TZVPD single points in PySCF, in three functionals in SMD water, 8 runs (46 to 53 atoms): 637 to 1,413 s each on 16 vCPUs (AMD EPYC).", "vibrations with outer waters by B3LYP-D4 in C-PCM water, in PySCF, 12 runs (49 to 56 atoms): 897 to 2,980 s each on 32 vCPUs (AMD EPYC).", "a search by a learned potential (OrbMol-v2, with a cheap continuum), with single points and forces by B3LYP-D4 in C-PCM water in PySCF (23 atoms): 486 s on 16 vCPUs (AMD EPYC).", "relaxation of the likeliest forms by B3LYP-D4 in C-PCM water, in PySCF, 2 runs (20 to 23 atoms): 112 to 543 s each on 8 vCPUs (AMD EPYC).", "vibrations by B3LYP-D4 in C-PCM water, in PySCF, 3 runs (17 to 23 atoms): 311 to 384 s each on 16 vCPUs (AMD EPYC).", "def2-TZVPD single points in PySCF, in three functionals in SMD water, 2 runs (56 to 59 atoms): 877 to 955 s each on 32 vCPUs (AMD EPYC, Intel Xeon)."]}